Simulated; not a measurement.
{"film": "amorphous In–Ga–Zn oxide (In:Ga:Zn = 3:1:1)", "defect": "two H in an oxygen vacancy", "method": "Plane-wave PAW DFT in VASP 6.6.1, with the potentials In_d, Ga_d_GW, Zn, O and H, at 450 eV, in a periodic amorphous cell of about 72 metal atoms, made self-consistent at the one k-point (¼, ¼, ¼). Each run begins with a rough one in PBEsol, which in a charged cell gives a BRMIX warning, as it starts from neutral atoms. Every run is a single point at a structure that r²SCAN relaxed in our DFT code, in a cell that a learned potential had quenched. A defect's structure is a minimum from a search about one site. It needn't be the lowest there, nor its charge the stable one. The cell has one defect for about 100 O, and a uniform background cancels any charge. Its O are matched to the perfect film's by the least movement, which also names any vacant site, and a distance from the defect is from the nearest of that site and its H. r²SCAN and LAK are meta-GGAs, and HSE06 is a screened hybrid. A quadrupole coupling, as NMR sees it, is C_Q = eQV_zz/h, where V_zz is the largest principal value in size of the electric field gradient at the nucleus, with the atoms at rest and no spin. η is that tensor's asymmetry, from 0 to 1, and near 1 the sign of C_Q means little. Q is 2.85783 for ²H, −25.58 for ¹⁷O, 772 for ¹¹⁵In, 107 for ⁷¹Ga and 122 for ⁶⁷Zn, in mb (Pyykkö, Mol. Phys. 116, 1328, 2018), the last good to 8%. The cores are frozen, so their polarisation is left out. The atoms described are any H, any hydroxyl's O, the nearest metal to any H on metal and, where electrons are trapped, the nearby metal or pair of metals whose spheres gain most s electrons in r²SCAN. Beside an H, those must also match the metals that hold the electrons in our DFT code. If that leaves no O or no metal, the most changed one is added, which is that within 4 Å whose 1s level the defect moves most, up or down. In, Ga and Zn count as bonded to O within 2.65, 2.35 and 2.5 Å, and to H within 2.45, 2.2 and 2.25, and H to O within 1.3.", "film's_making": "The film is modelled by 8 cubic, periodic and stoichiometric cells of 168 atoms, with no surface and no hydrogen of their own. A learned potential cooled each from a melt, at 10 K/ps from 1,900 to 700 K, at no pressure. r²SCAN relaxed the cells to zero pressure, though a cube keeps a shear stress of about 1 GPa, and aged them: it put a vacancy (neutral, and +2) or a proton at each O, or a hydride beside each metal atom, relaxed, undid that and relaxed again, and kept any form that was over 0.04 eV lower with no O–O or metal–metal bond. A wider search can still find lower ones. A sputtered or ALD film isn't made so, and its structure may differ.", "known_errors": "Against PySCF's r²SCAN with all electrons in 11 small molecules, the gradients at In, Ga and Zn were on average 10 to 12% too small with the usual potentials, and 2 to 4% with semicore ones, which free the next s and p shells. With either they were about 4% too small at O, and 3% too large at H. In four cells of amorphous InGaZnO₄, semicore potentials raised In's by 10%, Ga's by 9% and Zn's by 4%. No value here is corrected for that. In five defects' cells with the usual potentials, a cutoff of 600 eV or four k-points moved an element's in r²SCAN by under 1% on average. No larger cell was tried, and no second code has repeated a film.", "lab_check": "Against seven measured couplings of Zn, Ga and O in crystalline oxides and hydroxides, r²SCAN's median miss was 20%, which misses our bar of 15%, LAK's 20% and HSE06's 18%. r²SCAN's were 20 to 26% too small at three Ga, 43% at the one Zn, and up to 17% too large at three O. With semicore potentials, which we tried afterwards, its median miss was 18%. We found none at In or H, or in a film.", "series": "Quadrupole couplings: pairs of H in oxygen vacancies in amorphous In–Ga–Zn oxide (In:Ga:Zn = 3:1:1)", "cell": {"name": "cell 5, site 107", "atoms_with_no_defect": "In42 Ga14 Zn14 O98", "side_Å": 13.07, "film's_density_g/cm³": 6.27}, "charge": "+2", "hydrogen_is": "one H on metal and a hydroxyl", "metals_about_the_vacant_site_in_the_perfect_film": "In3Zn", "atoms_within_4_Å_of_the_defect_or_described_below,_by_their_numbers_in_this_cell,_xyz_in_Å": "the vacant site: 0.18 0.27 -0.14; H 167: 0.00 0.00 0.00; H 168: 2.03 1.02 -0.88; O 88: 2.71 0.55 -0.33; O 127: 1.58 1.90 -2.19; In 31: -0.81 0.29 1.73; In 24: -1.33 -0.93 -1.15; In 20: 3.82 1.85 -2.18; Zn 68: 2.37 1.42 1.43; Zn 59: 0.31 2.80 -0.97; In 5: 2.12 -1.58 -0.66; O 95: -2.55 -0.33 0.55; O 126: 1.36 3.08 0.64; O 77: 0.69 -1.42 -2.17; O 93: -1.26 2.33 1.39; O 104: 1.09 0.70 2.70; O 74: -1.25 0.57 -2.78; O 137: -0.80 -2.91 -0.50; In 19: 0.74 0.22 -3.60; O 96: 2.18 -1.84 1.44; O 92: -0.44 -1.88 2.57; O 148: 3.88 3.77 -1.38; O 158: 2.76 -0.24 -4.16; O 145: 4.16 -1.85 -0.54; O 113: 5.54 0.91 -1.72; Zn 58: 1.90 3.33 -3.65; Zn 57: -0.16 -3.36 1.31; O 135: 3.81 2.76 1.79; In 10: 3.02 4.37 0.45; O 110: -1.26 3.48 -1.79", "nuclei": [{"nucleus": "²H of atom 167", "is": "an H on metal", "neighbours_(and_how_many_O_each_metal_has)": "In at 1.93 Å (5 O), In at 1.99 Å (5 O); nearest O at 2.63 and 2.69 Å", "C_Q_MHz": {"r²SCAN": 0.03, "LAK": 0.031, "HSE06": 0.031}, "η": {"r²SCAN": 0.93, "LAK": 0.94, "HSE06": 0.9}}, {"nucleus": "²H of atom 168", "is": "a hydroxyl's H", "neighbours_(and_how_many_O_each_metal_has)": "nearest O at 0.992 and 1.64 Å; its O has Zn at 2.00 Å (4 O), In at 2.24 Å (5 O), In at 2.52 Å (5 O)", "C_Q_MHz": {"r²SCAN": 0.209, "LAK": 0.206, "HSE06": 0.21}, "η": {"r²SCAN": 0.01, "LAK": 0.01, "HSE06": 0.01}}, {"nucleus": "¹⁷O of atom 88", "is": "a hydroxyl's O", "neighbours_(and_how_many_O_each_metal_has)": "Zn at 2.00 Å (4 O), In at 2.24 Å (5 O), In at 2.52 Å (5 O); H at 0.992 Å", "from_the_defect_Å": 0.99, "in_the_perfect_film": "Zn at 1.95 Å (4 O), In at 2.13 Å (5 O), In at 2.26 Å (5 O), In at 2.32 Å (6 O)", "moved_from_there_Å": 0.64, "in_the_perfect_film_in_r²SCAN": {"C_Q_MHz": 2.79, "η": 0.61}, "C_Q_MHz": {"r²SCAN": -3.57, "LAK": -3.91, "HSE06": -3.57}, "η": {"r²SCAN": 0.49, "LAK": 0.42, "HSE06": 0.5}}, {"nucleus": "¹¹⁵In of atom 31", "is": "the nearest metal to an H on metal", "neighbours": "O at 2.12, 2.17, 2.17, 2.20 and 2.36 Å; H at 1.93 Å; nearest metal In at 3.16 Å", "from_the_defect_Å": 1.93, "in_the_perfect_film": "O at 2.12, 2.12, 2.18, 2.20, 2.23 and 2.34 Å; nearest metal In at 3.14 Å", "moved_from_there_Å": 0.04, "in_the_perfect_film_in_r²SCAN": {"C_Q_MHz": -110, "η": 0.2}, "C_Q_MHz": {"r²SCAN": -82, "LAK": -82, "HSE06": -87}, "η": {"r²SCAN": 0.54, "LAK": 0.54, "HSE06": 0.5}}], "other_atoms_within_4_Å": {"columns": "the atom (and its neighbours), its distance from the defect in Å, C_Q in MHz in the perfect film in r²SCAN, the same here in r²SCAN, LAK and HSE06, and η here in r²SCAN", "rows": ["O 127 (In2Zn2) 1.64 2.84 -2.82 -2.75 -2.92 0.89", "In 24 (5 O and 1 H, was 6 O) 1.99 157 -135 -135 -142 0.35", "In 20 (5 O) 2.36 -241 -277 -273 -293 0.40", "Zn 68 (4 O) 2.38 -17.3 20.8 21.4 21.3 0.67", "Zn 59 (3 O, was 4 O) 2.48 9.2 45.8 46.9 46.3 0.40", "In 5 (5 O) 2.61 -197 -257 -255 -272 0.45", "O 95 (In3Zn) 2.63 1.59 0.88 0.75 1.03 0.83", "O 126 (In2Zn2) 2.65 2.21 -2.18 -2.16 -2.15 0.81", "O 77 (In4) 2.68 3.30 2.82 2.63 2.97 0.51", "O 93 (In2Ga) 2.95 -3.56 -3.69 -3.49 -3.88 0.92", "O 104 (In2Zn) 2.99 -4.14 4.23 3.96 4.42 0.81", "O 74 (In3Ga) 3.02 -1.17 -1.16 -1.02 -1.30 0.72", "O 137 (In3Zn) 3.06 -1.41 1.46 1.43 1.45 0.67", "In 19 (6 O) 3.11 -121 -140 -138 -149 0.89", "O 96 (In2Ga) 3.19 4.88 5.40 5.06 5.68 0.32", "O 92 (In2GaZn) 3.22 -2.08 -2.09 -1.99 -2.16 0.79", "O 148 (In3) 3.35 4.86 5.09 4.64 5.44 0.53", "O 158 (In3) 3.58 2.65 2.49 2.14 2.77 0.78", "O 145 (In2GaZn) 3.59 1.69 2.06 1.93 2.16 0.78", "O 113 (In3) 3.61 4.93 5.78 5.23 6.14 0.45", "Zn 58 (4 O) 3.61 -32.1 -32.3 -32.5 -34.0 0.00", "Zn 57 (4 O) 3.61 15.2 14.0 14.4 14.3 0.81", "O 135 (In2GaZn) 3.65 4.40 4.17 3.88 4.36 0.43", "In 10 (5 O) 3.74 -213 -225 -222 -239 0.64", "O 110 (In2Zn) 3.89 6.16 5.94 5.48 6.19 0.13"]}, "run_times": ["r²SCAN ground state, with core levels and field gradients, in VASP, 2 runs (168 to 169 atoms): 448 to 1,169 s each on 16 vCPUs (AMD EPYC).", "LAK ground state, with core levels and field gradients, in VASP (169 atoms): 571 s on 16 vCPUs (AMD EPYC).", "HSE06 ground state, with core levels and field gradients, in VASP (169 atoms): 3,052 s on 16 vCPUs (Intel Xeon)."]}